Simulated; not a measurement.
{"formula": "HfAuZn", "space_group": "P-62m", "property": "electric field gradients and quadrupole couplings", "method": {"name": "r²SCAN", "program": "dft", "known_error": "These runs use's own PAW data, which differ from the ground state's."}, "notes": ["The gradients are for atoms at rest. Vzz is the tensor's principal value of largest size. A coupling is the size of eQVzz/h, for the isotope's tabulated quadrupole moment Q (Stone, IAEA, INDC(NDS)-0833, 2021). A site's number counts its element's sites in the structure's order.", "Spin–orbit coupling is left out, which can move the gradients at and beside Hf and Au. In our tests it moved some heavy elements' by next to nothing, and Bi's in Bi₂Se₃ by over half."], "caution": "Some of these results are doubtful; see the notes after them.", "structure": {"cell": {"a": 7.248, "c": 3.511}, "sites": [["Hf", "3f", 0.3926, 0, 0], ["Au", "1a", 0, 0, 0], ["Au", "2d", "1/3", "2/3", 0.5], ["Zn", "3g", 0.7291, 0, 0.5]], "relaxed_in": "r²SCAN", "starting_structure": "a calculated one from the Open Quantum Materials Database"}, "values": {"sites": {"Hf": {"Vzz_1e21_V_per_m2": 8.27, "asymmetry": 0.39, "isotope": "177Hf", "quadrupole_coupling_size_MHz": 674, "highest_NQR_line_MHz": 142}, "Au1": {"Vzz_1e21_V_per_m2": 23.8, "asymmetry": 0.0, "Vzz_axis": "along c", "isotope": "197Au", "quadrupole_coupling_size_MHz": 315, "highest_NQR_line_MHz": 157}, "Au2": {"Vzz_1e21_V_per_m2": 26.7, "asymmetry": 0.0, "Vzz_axis": "along c", "isotope": "197Au", "quadrupole_coupling_size_MHz": 353, "highest_NQR_line_MHz": 177}, "Zn": {"Vzz_1e21_V_per_m2": 2.23, "asymmetry": 0.94, "isotope": "67Zn", "quadrupole_coupling_size_MHz": 6.58, "highest_NQR_line_MHz": 1.76}}}, "ground_state": {"method": "r²SCAN", "program": "dft", "energy_above_hull_meV_per_atom": 0, "magnetic_order": "none"}, "notes_on_the_results": {"notes": ["By Löwdin's projections in the DFT code, Au1's d orbitals hold 9.59 electrons, and dxy + dx²−y² − (dxz + dyz)/2 − dz² is −0.09, with z along the axis of Vzz; Au2's d orbitals hold 9.46 electrons, and dxy + dx²−y² − (dxz + dyz)/2 − dz² is −0.01, with z along the axis of Vzz. These counts move charge from anions to cations, so they compare only between sites with like neighbours, and to about 0.03 electron. A positive imbalance makes Vzz more positive, but uneven p orbitals, which aren't counted, often outweigh it.", "The gradient at Au1 and Au2 is less sure than the known error says. Those of linear gold(I) were 11 to 38% too small, and those of square-planar gold(III) up to 1.9 mm/s off, most of all where the measured one is near zero.", "At Hf and Zn, a coarser mesh of k-points may change the gradient by up to a quarter, or by 0.04 × 10²¹ V/m² where it is small.", "Where the asymmetry is near 1, Vzz's sign and axis say little."]}, "run_times": {"this_property": ["r²SCAN single point with electric field gradients (9 atoms, 3,312 k-points): 3.6 min on 4 vCPUs (Intel Xeon).", "r²SCAN single point with electric field gradients on a coarser k-mesh as a check (9 atoms, 1,458 k-points): 47 s on 4 vCPUs (Intel Xeon).", "r²SCAN single point (9 atoms, 686 k-points): 42 s on 4 vCPUs (AMD EPYC).", "Together these used 20 vCPU-minutes."]}}